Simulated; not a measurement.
{"formula": "SiH", "space_group": "P-3m1", "property": "electronic permittivity and Born charges", "method": {"name": "HSE06 perturbation theory, with the ions held, on the structure from r²SCAN+rVV10", "program": "dft", "known_error": "In our tests of HSE06 on 19 crystals without moments, the electronic permittivity was typically 2% from the measured one, and at worst 35% too low."}, "notes": ["The indices and the reflectance, at normal incidence, hold well below the gap and above the vibrations, and the polarisability is by Clausius and Mossotti's relation. A single permittivity is a mean over directions, and the single index and the reflectance follow from the mean electronic permittivity. The principal indices are listed lowest first, and the birefringence is their spread.", "Tensors have x along a and y in the plane of a and b, and a Born tensor is that of the atom at its site's listed position, with a row for each direction of the field.", "The structure's stability wasn't tested in HSE06.", "The remaining notes are on the crystal's structure and ground state.", "The gap in r²SCAN+rVV10 is typically 20 to 30% too narrow, by our tests."], "values": {"electronic_permittivity": 5.58, "refractive_index": 2.36, "principal_refractive_indices": [1.811, 2.594, 2.594], "birefringence": 0.783, "reflectance_below_the_gap": 0.164, "electronic_polarisability_Å3_per_formula_unit": 4.67, "electronic_permittivity_tensor": [[6.73, 0, 0], [0, 6.73, 0], [0, 0, 3.28]], "born_charges_e": [{"site": "Si", "mean": 0.38, "tensor": [[0.38, 0, 0], [0, 0.38, 0], [0, 0, 0.37]]}, {"site": "H", "mean": -0.38, "tensor": [[-0.38, 0, 0], [0, -0.38, 0], [0, 0, -0.37]]}]}, "structure": {"cell": {"a": 3.869, "c": 4.992}, "sites": [["Si", "2d", "1/3", "2/3", 0.0717], ["H", "2d", "1/3", "2/3", 0.3706]], "relaxed_in": "r²SCAN+rVV10", "starting_structure": "a measured one from the Crystallography Open Database"}, "ground_state": {"method": "r²SCAN+rVV10", "program": "dft", "energy_above_hull_meV_per_atom": 49, "magnetic_order": "none"}, "notes_on_the_results": {"notes": ["The remaining notes are on the crystal's structure and ground state.", "Its volume ends 6% smaller and its cell's c ends 8% shorter than in the measured structure from which it began. The calculation leaves out thermal and zero-point expansion."]}, "run_times": {"this_property": ["HSE06 single point (4 atoms, 100 k-points): 4 s on 16 vCPUs (AMD EPYC).", "HSE06 DFPT permittivity and Born charges with their ground state (4 atoms, 100 k-points, 1,152-point k-mesh for the field's response in a reduced basis, 1,960-point k-mesh for the sum of the electric susceptibility, 3×3×3 k-mesh for the exact exchange in that response): 90 s on 16 vCPUs (AMD EPYC).", "Together these used 25 vCPU-minutes."]}}